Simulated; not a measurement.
{"formula": "La2MoO6", "space_group": "I4_1/acd", "property": "vacancy", "of": {"defect": "La vacancy", "charge": 0}, "method": {"name": "r²SCAN supercell, relaxed in a fixed cell", "program": "dft", "known_error": "In 25 pure metals the vacancy's energy was 0.3 eV from the measured one on average and up to 1.1 eV off, and five vacancies other than O's in compounds with a gap were 0.2 to 1.1 eV too low; no alloy or metallic compound was checked, and of magnetic compounds only two oxides, whose O vacancies were 0.3 and 0.9 eV too high."}, "notes": ["It is in a supercell of 144 atoms that repeats every 11.6 Å.", "In the compound the chemical potential of La is at most its element's, and wherever it is lower, the vacancy costs less by as much.", "Only the neutral defect was calculated, though in a crystal with a gap a charged one may cost less.", "The remaining notes are on the crystal's structure and ground state.", "In a wide-gap oxide of Ti, V, Nb, Ta, Mo or W, the gap in r²SCAN is typically 0 to 15% below the measured edge of absorption, by our tests."], "structure": {"origin_choice": 2, "cell": {"a": 5.8, "c": 32.116}, "sites": [["La", "16d", 0, 0.25, 0.0385], ["Mo", "8a", 0, 0.25, 0.375], ["O", "16e", 0.2439, 0, 0.25], ["O", "32g", 0.1667, 0.0816, 0.8398]], "relaxed_in": "r²SCAN", "starting_structure": "a calculated one from the Materials Project"}, "values": {"formation_energy_with_its_atom_put_in_its_element_eV": 13.07, "the_same_with_no_atom_moved_eV": 15.55, "element_as": "double hcp La (space group P6_3/mmc)", "change_of_net_moment_muB": 1.0}, "ground_state": {"method": "r²SCAN", "program": "dft", "energy_above_hull_meV_per_atom": 0, "magnetic_order": "none"}, "notes_on_the_results": {"notes": ["Relaxing moves the nearest atoms: 8 O by between 0.83 Å inwards and 0.33 Å outwards. That counts only the distance from the site, and the whole move is up to 1.34 Å. The distances that shorten by 0.4 Å or more, to under 3.6 Å, are 1 O–O from 2.90 to 1.32 Å, 1 O–O from 3.80 to 3.23 Å, 1 O–O from 4.05 to 3.25 Å, 1 O–O from 4.15 to 3.59 Å and 1 O–O from 4.46 to 3.60 Å.", "The crystal's gap in r²SCAN is 3.05 eV, and the vacancy leaves 1.0 electrons in it, about 0.4 eV above the valence band, and 1.0 empty states in it, about 1.6 eV above the valence band.", "A learned potential (PET-OMat) gave DFT its first guess. It also pushed the atoms around this vacancy to look for other minima, and the lowest that it reached in that way led DFT to the form that counts. Such a search can miss a still lower one. Four further starting structures for DFT had a new bond between two of the vacancy's anions. Those gave no clearly lower form. Also relaxed: the same site from a starting structure with bonded anions, 0.11 eV higher (its largest move is O's 1.37 Å, its shortest new contact is O–O at 1.32 Å and its highest filled level lies about 0.3 eV above the valence band); the same site from a starting structure with bonded anions, 1.37 eV higher (its largest move is O's 1.61 Å and its shortest new contact is O–O at 1.32 Å); the same site from a starting structure with bonded anions, 1.53 eV higher (its largest move is O's 1.63 Å and its shortest new contact is O–O at 1.33 Å); the same site from its first guess, 1.55 eV higher; the same site from a starting structure with bonded anions, 3.02 eV higher."]}, "run_times": {"this_property": ["Choice of a supercell: 1 s on 16 vCPUs (AMD EPYC).", "The learned potential PET-OMat, relaxations of a supercell with a vacancy (143 atoms, 1 defect position): 2.6 min on 16 vCPUs (AMD EPYC).", "r²SCAN relaxation in a fixed cell, 13 runs (4 k-points): from 74 s (144 atoms, 6 steps) to 8.3 min (143 atoms, spin-polarised, 16 steps) on 16 vCPUs (AMD EPYC), summing to 48 min.", "r²SCAN single point, 16 runs (143 atoms, spin-polarised): from 1.7 min (4 k-points) to 5.9 min (12 k-points) on 16 vCPUs (AMD EPYC), summing to 40 min.", "r²SCAN single point, 2 runs (36 atoms): 18 s (16 k-points) and 44 s (48 k-points) on 4 vCPUs (AMD EPYC).", "Together these used 24 vCPU-hours.", "Its runs, timed or not, include those on the perfect crystal, but not any shared ones behind its element's energy."]}}